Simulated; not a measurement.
{"formula": "AgZn3", "space_group": "Cmcm", "property": "optical response and colour of a metal", "method": {"name": "r²SCAN", "program": "dft", "known_error": "In our tests on 21 metals, its reflectance near 633 nm missed the measured one by 4 percentage points in the median, but by 19 to 28 in copper, TiN and AuAl₂, and in an earlier test by 38 in VN."}, "notes": ["The spectrum is that of independent particles, without local fields or spin–orbit coupling. The free electrons' damping isn't calculated, but taken as 0.1 eV. The transitions between bands are smeared by 0.1 eV, and their lifetimes, which would smooth peaks and dips, are left out.", "A reflectance is a flat surface's at normal incidence, and the colour is that of its mirror reflection in daylight. They and ε are means over polarisations. The film is free-standing and has that mean ε, and the sunlight is AM1.5G. The sphere is far smaller than the wavelength, and a value for a range is a mean over photon energy. The dip is the lowest clear local minimum from 390 to 750 nm, and its place is only rough.", "r²SCAN puts the filled d bands of Ag too high, so any transitions from them begin too low, in a true metal by some tenths of an eV.", "The lowest plasmon is taken as the first energy at which ε₁ rises through zero with an ε₂ under 2, or under 5 if that zero is sharp. The strongest peak of energy loss can lie far higher. Over 8 eV ε₁ often grazes zero, so the plasmon can be many eV wide, and another zero could have counted. Its energy hasn't been tested against measurement."], "values": {"unscreened_plasma_energy_of_free_electrons_eV": 8.61, "least_unscreened_plasma_energy_over_polarisations_eV": 8.34, "polarisation_of_plasmon_and_onset": "none, as they are those of the mean ε", "lowest_plasmon_eV": 11.28, "interband_onset_eV": null, "reflectance_percent": {"450 nm": 76, "550 nm": 69, "633 nm": 62, "650 nm": 60}, "permittivity_at_633_nm": {"ε1": -2.8, "ε2": 31}, "dip_in_reflectance": {"wavelength_nm": 690, "reflectance_percent": 57}, "interband_ε2": {"0.5 eV": 40, "0.75 eV": 20, "1 eV": 21, "1.25 eV": 14, "1.5 eV": 13, "2 eV": 31, "3 eV": 13, "5 eV": 2.4}, "plasmonic_quality_−ε1/ε2_at_633_nm": 0.09, "colour_CIELAB": {"L*": 86, "a*": -2, "b*": -6, "C*": 6}, "sunlight_absorbed_by_an_opaque_piece_percent": 23, "daylight_through_a_10_nm_film_percent": 12, "width_of_hyperbolic_range_eV": 0.0, "absorption_of_a_small_sphere_in_water_um2_per_um3": {"400 to 700 nm": 8.4, "700 to 1350 nm": 4.0}, "mean_interband_ε2_from_800_to_2500_nm": 19}, "structure": {"cell": {"a": 5.561, "b": 9.793, "c": 4.368}, "sites": [["Ag", "4c", 0, 0.0908, 0.25], ["Zn", "4c", 0, 0.5818, 0.25], ["Zn", "8g", 0.2453, 0.3342, 0.25]], "relaxed_in": "r²SCAN", "starting_structure": "a calculated one from the Alexandria database"}, "ground_state": {"method": "r²SCAN", "program": "dft", "energy_above_hull_meV_per_atom": 10, "magnetic_order": "none"}, "notes_on_the_results": {"notes": ["The free electrons' plasma energy is 8.61 eV (8.7 along a, 8.3 along b and 8.8 along c). With the transitions between bands, the lowest plasmon lies at 11.28 eV, where the mean ε₁ rises through zero and ε₂, with the free electrons' part, is 1.3.", "Up to 8 eV, the mean ε₂ of the transitions between bands has a local peak of 32 at 2.2 eV. It is already over 1 at 0.3 eV, the lowest energy that is looked at, so no onset is given. A clear window, in which it stays under 1 just above the plasmon, is looked for only where the plasmon lies under 5 eV.", "At 633 nm, by axis, ε is 2.3 + 28i along a, −3.3 + 34i along b and −7.3 + 30i along c. Depending on the polarisation, it reflects 58% along a, 63% along b and 65% along c, a contrast of 7 points.", "Between 0.5 and 5 eV, a small sphere of it in water absorbs with its most prominent peak at 1.72 eV, where its cross-section for each volume is 10 μm² per μm³ and ε is −6.5 + 12i for the polarisation that absorbs most. By 5 eV that cross-section has risen further, to 166. The sphere's plasmon needs ε₁ near −3.5 and a small ε₂.", "From 1.82 eV to 2.01 eV, ε₁ is negative for one polarisation and positive for another. But to count as hyperbolic it has to be larger in size than ε₂ in both, and no such range is 0.05 eV wide. Within that stretch it comes nearest at 1.88 eV, where ε is 3.1 + 22i along a, −0.60 + 30i along b and −5.7 + 28i along c."]}, "run_times": {"this_property": ["r²SCAN single point with independent-particle optics (8 atoms, 504 k-points, 252-point k-mesh for the optics, 93 bands, k·p interpolation between the k-points): 77 s on 4 vCPUs (AMD EPYC)."]}}